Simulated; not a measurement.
{"formula": "AgIO3", "space_group": "Pbca", "property": "electric field gradients and quadrupole couplings", "method": {"name": "r²SCAN+rVV10", "program": "dft", "known_error": "In our tests on 74 crystals, 83 quadrupole couplings of various elements lay typically 10% from the measured ones, and within 25% four times in five, though small ones can be far off."}, "notes": ["The gradients are for atoms at rest. Vzz is the tensor's principal value of largest size. A coupling is the size of eQVzz/h, for the isotope's tabulated quadrupole moment Q (Stone, IAEA, INDC(NDS)-0833, 2021). A site's number counts its element's sites in the structure's order.", "Spin–orbit coupling is left out, which can move the gradients at and beside I. In our tests it moved some heavy elements' by next to nothing, and Bi's in Bi₂Se₃ by over half.", "The remaining notes are on the crystal's structure and ground state.", "r²SCAN+rVV10 puts Cu's and Ag's filled d levels too high, so such a compound's gap is typically 0.8 to 1.5 eV too narrow, and can close."], "structure": {"cell": {"a": 5.694, "b": 5.985, "c": 17.158}, "sites": [["Ag", "8c", 0.0228, 0.21, 0.0373], ["I", "8c", 0.0089, 0.1841, 0.3347], ["O", "8c", 0.1352, 0.0914, 0.428], ["O", "8c", 0.1554, 0.5846, 0.6198], ["O", "8c", 0.2538, 0.1625, 0.7921]], "relaxed_in": "r²SCAN+rVV10", "starting_structure": "a calculated one from the Materials Project"}, "values": {"sites": {"Ag": {"Vzz_1e21_V_per_m2": -6.49, "asymmetry": 0.73}, "I": {"Vzz_1e21_V_per_m2": -53.3, "asymmetry": 0.08, "Vzz_axis": "at 62° to its shortest bond (to O)", "isotope": "127I", "quadrupole_coupling_size_MHz": 887, "highest_NQR_line_MHz": 266}, "O1": {"Vzz_1e21_V_per_m2": 14.4, "asymmetry": 0.11, "isotope": "17O", "quadrupole_coupling_size_MHz": 8.94, "highest_NQR_line_MHz": 2.68}, "O2": {"Vzz_1e21_V_per_m2": 14.1, "asymmetry": 0.06, "isotope": "17O", "quadrupole_coupling_size_MHz": 8.73, "highest_NQR_line_MHz": 2.62}, "O3": {"Vzz_1e21_V_per_m2": 14.1, "asymmetry": 0.08, "isotope": "17O", "quadrupole_coupling_size_MHz": 8.74, "highest_NQR_line_MHz": 2.62}}}, "ground_state": {"method": "r²SCAN+rVV10", "program": "dft", "energy_above_hull_meV_per_atom": 0, "magnetic_order": "none"}, "notes_on_the_results": {"notes": ["Among the atoms of I, Vzz lies along 4 different directions.", "By Löwdin's projections, I's p orbital along the axis of Vzz holds 1.16 electrons, and the two across it 0.85 each on average. These counts move charge from anions to cations, so they compare only between sites with like neighbours, and to about 0.03 electron. In our tests such counts followed large changes of a gradient, but not always those of about 10%."]}, "run_times": {"this_property": ["r²SCAN+rVV10 single point with electric field gradients (40 atoms, 80 k-points): 33 s on 16 vCPUs (Intel Xeon).", "r²SCAN+rVV10 single point (40 atoms, 80 k-points): 66 s on 16 vCPUs (Intel Xeon).", "Together these used 26 vCPU-minutes."]}}